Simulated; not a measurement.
{"formula": "Ca3Ag4In2", "space_group": "C2/m", "property": "surface energy and work function", "of": {"face": "(2 0 -1)", "termination": "CaAg, with Ag at 0.78 Å beneath it as cut"}, "method": {"name": "r²SCAN on a slab", "program": "dft", "known_error": "In our r²SCAN tests, work functions were 0.2 eV too low on average and up to 0.7 (37 faces of 16 crystals), and five elements' mean surface energies within 21% of measurement; compounds' are untested."}, "notes": ["The surface stress is rough: in our test on one face of a metal, it went from 0.8 to 1.9 N/m with the mesh and the thickness.", "The cut breaks 19.9 Ca–Ag (3.12 to 3.35 Å), 7.5 Ag–Ag (2.80 to 2.83 Å), 5.0 Ca–In (3.29 Å) and 2.5 Ca–Ca (3.58 Å) bonds per nm², for the two new faces together.", "The slab is bare and stoichiometric. A learned potential (PET-OMat) chose its cut and starting positions, from which r²SCAN relaxed it. A reconstruction may have been missed, and no other thickness was tried."], "structure": {"cell": {"a": 11.248, "b": 4.789, "c": 9.061, "beta": 115.3}, "sites": [["Ca", "2a", 0, 0, 0], ["Ca", "4i", 0.3558, 0, 0.3098], ["Ag", "4i", 0.0802, 0, 0.4147], ["Ag", "4i", 0.2709, 0, 0.934], ["In", "4i", 0.3488, 0, 0.6802]], "relaxed_in": "r²SCAN", "starting_structure": "a calculated one from the Alexandria database", "slab": {"atoms": 27, "thickness_A": 16.5, "surface_cell": {"a": 4.79, "b": 8.71, "gamma": 74.0}}}, "values": {"surface_energy_J_per_m2": 0.79, "work_function_eV": 2.81, "tensile_surface_stress_averaged_over_directions_N_per_m": 0.2, "outer_atoms_move_out_from_slab_middle_A": {"Ca": -0.23, "Ag": -0.5}}, "ground_state": {"method": "r²SCAN", "program": "dft", "energy_above_hull_meV_per_atom": 38, "magnetic_order": "none"}, "notes_on_the_results": {"notes": ["Relaxing forms new Ag–In bonds of 2.85 Å.", "Another cut of this face gives 0.94 J/m²."]}, "run_times": {"this_property": ["The learned potential PET-OMat, first guess at the structure, which DFT may not use (9 atoms): 17 s on 4 vCPUs (AMD EPYC).", "The learned potential PET-OMat, screening and relaxations of candidate slabs, 3 runs (at most 112 atoms): from 57 s (1 face) to 4.5 min (15 faces) on 16 vCPUs (AMD EPYC), summing to 6.9 min.", "r²SCAN relaxation in a fixed cell, 4 runs (cell with vacuum): from 38 s (18 atoms, 64 k-points, 4 steps) to 1.8 min (54 atoms, 24 k-points, 8 steps) on 16 vCPUs (AMD EPYC), summing to 3.9 min.", "r²SCAN single point, 8 runs: from 20 s (18 atoms, 144 k-points, cell with vacuum) to 2.4 min (54 atoms, 48 k-points, cell with vacuum) on 16 vCPUs (AMD EPYC), summing to 6.6 min.", "Together these used 4.6 vCPU-hours.", "These runs were for 4 cuts of its faces together."]}}